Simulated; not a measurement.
{"formula": "Nd4Bi3", "space_group": "I-43d", "property": "orbital make-up of the electronic states", "method": {"name": "r²SCAN+rVV10, with Löwdin's projections of the states", "program": "our DFT code", "known_error": "In our tests on 61 crystals, our DFT code and VASP agreed within 0.05 eV on a centre and 1 point on a share nine times in ten, but another choice of orbitals often changes a share by 10 to 60% of itself, and typically moves a centre by 0.1 eV, or by 0.3 for an early metal's d and 0.7 for a metal's p."}, "notes": ["Our DFT code projects the states on free atoms' orbitals, made orthogonal by Löwdin's method, and our own script averages over energy, so counts and shares are approximate.", "A shell's centre is the mean energy of the middle 80% of its filled states, over all its element's atoms, and its marks are the means around their 10% and 90% points. Its count includes its share of the bonds, so a formally empty shell has one too.", "Energies are from the Fermi level, and states are counted down to −17 eV. A shell may have gaps between its marks, so its centre is a mean and needn't be a level. Weight in a distant band can pull a mark far out, and the centre too.", "Densities of states are of both spins, and are converged to about 5%, except beside narrow peaks and in dips. Those at the Fermi level are averaged over about 0.1 eV, so beside a steep edge they take in its tail.", "The rest of the states lies in shells that aren't named, such as most elements' outer s, or in no orbital, as between the atoms. Most metals' empty p shells aren't projected on, so their neighbours' counts and shares take in part of that weight.", "The d shell of Nd is wide enough to take in part of the neighbours' states, so its weight in the filled states and at the Fermi level can be too high.", "These states are calculated without spin–orbit coupling, which would split Bi 6p.", "The remaining notes are on the crystal's structure and ground state.", "Nd is calculated as trivalent, with its 4f electrons held in the core, so their moment and levels are left out. Its PAW file is pslibrary's, regenerated with an added f projector that was set by agreement with VASP.", "The ground state's values with spin–orbit coupling are our DFT code's without it, plus the changes that VASP finds in r²SCAN, since our DFT code can't add it with our PAW files that hold 4f electrons in the core."], "caution": "The crystal's structure or ground state is in some doubt; see the notes after the results.", "values": {"filled_shells": {"Nd 5d": {"electrons_per_atom": 2.2, "centre_eV": -2.09, "lower_mark_eV": null, "upper_mark_eV": -0.2}, "Bi 6s": {"electrons_per_atom": 1.6, "centre_eV": -11.14, "lower_mark_eV": -11.4, "upper_mark_eV": -10.8}, "Bi 6p": {"electrons_per_atom": 3.7, "centre_eV": -2.7, "lower_mark_eV": -3.9, "upper_mark_eV": -1.7}}, "states_at_the_fermi_level_per_eV_per_atom": 0.8, "mean_states_per_eV_per_atom_in_ranges_from_the_fermi_level": {"−1.5 to 0 eV": 0.33, "−0.3 to 0 eV": 0.58, "0 to 0.3 eV": 0.71, "0 to 1.5 eV": 0.75}, "shares_at_the_fermi_level_percent": {"Nd 5d": 88, "Bi 6p": 6, "the rest": 6}, "states_at_the_fermi_level_per_eV_per_atom_of_its_element": {"Nd 5d": 1.23, "Bi 6s": 0.008, "Bi 6p": 0.11}}, "structure": {"cell": {"a": 9.638}, "sites": [["Nd", "16c", 0.0712, 0.0712, 0.0712], ["Bi", "12a", 0.375, 0, 0.25]], "relaxed_in": "r²SCAN+rVV10", "starting_structure": "a calculated one from the Materials Project"}, "ground_state": {"method": "r²SCAN+rVV10", "program": "our DFT code", "energy_above_hull_meV_per_atom": 26, "magnetic_order_without_4f_moments": "ferromagnetic"}, "notes_on_the_results": {"notes": ["Part of Nd 5d lies far down, among the s bands, which pull its lower mark down to −6.4 eV, so that isn't given as a value.", "Within 1.5 eV of the Fermi level the density of states, per eV and atom and averaged over about 0.1 eV, is highest (1.02) at +0.50 eV. Within 1.5 eV of the Fermi level it is lowest (0.028) at −0.95 eV.", "The remaining notes are on the crystal's structure and ground state.", "DFT often gives a metal weak moments, outside its 4f shells, that the real one lacks, so this one's may not be real."]}, "run_times": {"this_property": ["Our DFT code, r²SCAN+rVV10 single point with density of states (14 atoms, 5×5×5 k-mesh, 10×10×10 k-mesh for the density of states, spin-polarised): 5.9 min on 16 vCPUs (AMD EPYC)."]}}